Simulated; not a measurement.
{"material": "amorphous Ge₃₅Se₃₆Te₂₉", "nominal_atomic_percent": {"Ge": 35.0, "Se": 36.0, "Te": 29.0}, "how_its_cells_were_made": "A learned potential (a NEP) cooled 6 melts of about 100 atoms (starting temperature 1200 K) at 0.7 K/ps, under 0.3 GPa, and another, PET-MAD, annealed them. VASP, in r²SCAN+rVV10 without spin, then relaxed each glass's atoms and volume at 0 K. The melts were cooled under a load, which was chosen to bring six trial glasses near their measured densities. So fast a quench leaves more disorder than a real glass has, and the composition may really crystallise or unmix.", "cell": "Number 2 of 6. One cell's values scatter about the glass's.", "atoms_in_the_cell": {"Ge": 35, "Se": 36, "Te": 29}, "structure": {"method": "A learned potential's quench, last relaxed in r²SCAN+rVV10 by our DFT code.", "cubic_cell_side_angstrom": 14.605, "positions_angstrom": {"Ge": [[0.58, 10.33, 9.93], [12.16, 0.45, 13.48], [6.2, 5.85, 13.48], [12.13, 2.91, 8.49], [4.63, 13.62, 7.85], [13.5, 1.63, 1.97], [10.36, 11.62, 12.52], [8.22, 3.38, 1.52], [8.7, 14.55, 0.81], [12.94, 5.89, 10.89], [13.83, 8.69, 13.22], [6.86, 9.21, 5.47], [1.48, 13.84, 2.67], [10.83, 11.73, 0.31], [3.93, 12.84, 4.39], [7.27, 11.62, 6.14], [8.49, 2.39, 9.98], [13.73, 5.09, 4.54], [6.61, 2.1, 13.0], [0.66, 2.88, 13.03], [1.08, 3.36, 9.89], [0.67, 8.36, 5.91], [0.0, 7.79, 2.18], [14.58, 1.14, 5.29], [10.22, 7.93, 12.41], [4.24, 7.36, 6.16], [7.14, 10.07, 12.81], [3.12, 12.04, 10.97], [10.87, 6.75, 9.45], [6.2, 4.93, 4.16], [11.97, 9.56, 6.93], [2.91, 2.27, 6.8], [13.79, 10.96, 7.89], [8.45, 3.73, 7.3], [7.27, 6.74, 2.84]], "Se": [[12.86, 6.24, 2.53], [9.2, 5.51, 2.09], [13.12, 7.5, 6.44], [5.12, 1.03, 6.81], [14.19, 4.34, 8.32], [3.24, 3.13, 9.11], [9.04, 1.49, 7.85], [6.95, 0.9, 10.97], [8.68, 8.67, 14.08], [1.32, 4.81, 11.82], [11.32, 9.76, 11.39], [1.61, 7.5, 3.91], [3.33, 12.11, 6.55], [8.94, 12.33, 1.63], [9.0, 6.49, 10.96], [4.75, 12.59, 12.62], [0.74, 0.29, 0.65], [2.25, 7.53, 7.52], [9.68, 0.34, 13.34], [3.22, 0.43, 3.73], [12.65, 13.17, 0.48], [4.68, 9.02, 4.48], [1.08, 0.63, 7.29], [7.62, 3.3, 5.17], [3.44, 14.13, 9.85], [2.95, 10.23, 9.43], [8.46, 8.59, 3.8], [0.5, 10.71, 5.89], [6.66, 12.35, 8.33], [8.13, 12.05, 11.91], [9.54, 1.56, 2.36], [0.09, 1.53, 11.12], [13.06, 13.26, 7.86], [14.17, 13.73, 4.06], [7.17, 4.29, 9.21], [12.09, 6.68, 13.22]], "Te": [[0.77, 11.84, 12.06], [10.76, 5.06, 7.38], [0.79, 2.95, 3.57], [9.67, 12.67, 5.92], [12.03, 1.56, 5.85], [11.4, 9.36, 1.19], [5.41, 7.25, 1.05], [4.77, 7.11, 11.56], [1.23, 7.4, 14.58], [13.35, 3.53, 0.01], [13.76, 10.23, 2.43], [12.11, 13.16, 11.37], [11.47, 3.64, 4.16], [6.46, 12.92, 4.06], [6.58, 7.4, 7.33], [10.72, 2.96, 11.16], [6.17, 0.31, 0.26], [6.38, 9.07, 10.59], [5.11, 10.7, 14.31], [5.73, 3.23, 2.25], [0.32, 7.84, 10.78], [11.34, 10.84, 4.73], [9.82, 8.83, 8.14], [8.63, 3.82, 13.49], [4.56, 3.74, 12.77], [2.74, 2.04, 14.43], [3.9, 4.97, 5.28], [2.54, 11.47, 2.59], [10.72, 12.98, 8.87]]}}, "density": {"method": "The volume that VASP's r²SCAN+rVV10 gave after the learned potential's quench.", "known_error": "It was about 4% under the measured density in 32 chalcogenide glasses and films.", "g_per_cm3": 4.84}, "thermal_conductivity": {"method": "Calculated by the harmonic theory of Allen and Feldman, in r²SCAN+rVV10 without spin, by our plane-wave PAW DFT code. That relaxed the cell's atoms again at its volume, to 0.003 eV/Å, and found its force constants by perturbation theory, at 300 eV and Γ. They were interpolated to 4×4×4 wavevectors. The long-ranged forces of the Born charges are left out in this cell, where the filled and empty levels at that k-point, which may be a defect's, lie within 0.5 eV, and the levels there are smeared by 0.05 eV. A mode's diffusivity sums its couplings to the others by the heat flux, and we gave that sum's delta function a Gaussian's standard deviation of 0.36 meV, which is four spacings of the lower half of the modes. The modes have Bose–Einstein statistics, and the structure is frozen at every temperature. Anharmonicity, the long free paths of sound waves, any electrons' heat and a film's interfaces are left out.", "known_error": "It usually reads low, and it failed its check on changes. For about 35 chalcogenide glasses and films at room temperature, it gave a median of about 0.75 of the measured value, and 0.6 to 1.15 for eight in ten. Most bulk selenides read about 0.7, as did Ge₂Sb₂Te₅, the best-measured film, while one laboratory's films and two Te-rich glasses mostly read high. It followed the changes among bulk Ge–Ga–Se glasses, but among like tellurides it did worse than assuming none. Other temperatures are unchecked, and many such glasses soften or crystallise below 600 K.", "at_300_k_w_per_m_k": 0.137, "along_x_y_and_z_at_300_k_w_per_m_k": [0.127, 0.135, 0.147], "by_temperature_w_per_m_k": {"100 K": 0.127, "150 K": 0.132, "200 K": 0.135, "250 K": 0.136, "300 K": 0.137, "400 K": 0.137, "500 K": 0.137, "600 K": 0.138}}, "run_times": ["r²SCAN+rVV10 relaxation, perturbation theory and Allen–Feldman sums in our DFT code (100 atoms): 711 s on 16 vCPUs (AMD EPYC)."]}